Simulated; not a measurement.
{"formula": "MnFeAl2", "space_group": "Pmmm", "property": "magnetic ground state among collinear orders", "method": {"name": "r²SCAN", "program": "dft", "known_error": "On metals of V to Ni other than oxides and halides in our tests, it told rightly whether a magnet has a net moment or is an antiferromagnet in 82 of 96, made strong magnets' net moments 14% too large on average, and gave moments to 13 of 22 that have no magnetic order. Its competing phases and elements may have used one too. Put on one zero, their energies agreed within 0.13 meV per atom in nine of ten, but about one magnetic run in fifty ended in another state."}, "notes": ["The moments are spins alone, and a site's is that within a sphere whose radius is about 0.4 of its atom's shortest bond.", "r²SCAN puts the magnetic metals Cr, Fe and Co too low in energy beside many of their compounds, so one that has been made can seem unstable, most of all where that element is among its competing phases.", "r²SCAN can give a metal moments that are too large, or that the real one lacks, and can choose the wrong order."], "caution": "Some of these results are doubtful; see the notes after them.", "structure": {"cell": {"a": 2.785, "b": 3.403, "c": 5.592}, "sites": [["Mn", "1a", 0, 0, 0], ["Fe", "1c", 0, 0, 0.5], ["Al", "2t", 0.5, 0.5, 0.2605]], "relaxed_in": "r²SCAN", "starting_structure": "a calculated one from the Alexandria database"}, "values": {"magnetic_order": "antiferromagnetic", "kind_of_order_is_decided_in_this_method": true, "net_moment_μB_per_formula_unit": 0.0, "site_moments_μB": {"Mn": [3.29, -3.29], "Fe": [2.18, -2.18]}, "list_of_orders": [{"order": "spins opposed in none of the Fe–Mn pairs at 2.80 Å and all of the Mn–Mn pairs at 3.11 Å", "energy_meV_per_magnetic_atom": -46}, {"order": "spins opposed in none of the Fe–Mn pairs at 2.80 Å and half of the Mn–Mn pairs at 3.11 Å", "energy_meV_per_magnetic_atom": -19.5}, {"order": "parallel spins", "energy_meV_per_magnetic_atom": 0}, {"order": "the ground state's order (spins opposed in all of the Fe–Mn pairs at 2.80 Å and half of the Mn–Mn pairs at 3.11 Å)", "energy_meV_per_magnetic_atom": 1.2}, {"order": "Fe opposed to Mn (spins opposed in all of the Fe–Mn pairs at 2.80 Å and none of the Mn–Mn pairs at 3.11 Å)", "energy_meV_per_magnetic_atom": 122}]}, "measured": ["Measured on MnAl2Fe (alloy, Pm-3m): saturation moment per atom 0.4725 μB (5 K, vibrating sample magnetometry).", "Measured on MnAl2Fe (alloy, Pm-3m): saturation moment per atom 0.44 μB (2 K, SQUID)."], "ground_state": {"method": "r²SCAN", "program": "dft", "energy_above_hull_meV_per_atom": 29}, "notes_on_the_results": {"notes": ["By their coarse meshes of k-points, the list's energies can be several meV off.", "The crystal's relaxation began in space group P4/mmm with 4 atoms in the primitive cell, and didn't keep that symmetry.", "The crystal lies 29 meV per atom above another structure of this formula, one from our own calculations in space group I4/mmm.", "Spins are opposed in all of the Fe–Fe pairs at 2.79 Å and in all of the Mn–Mn pairs at 2.79 Å. The spins form alternating (102) layers, 2.0 Å apart.", "This is the lowest state found from 30 collinear starts. The list's distances and energies, per Mn or Fe atom, are from rougher runs with fewer k-points, on one structure from earlier in the search, far from the final one. With the two compared states relaxed and with the full k-points, this state lies 80 meV per Mn or Fe atom below parallel spins. The order that is lowest in the list ends 12.6 meV per Mn or Fe atom above this one. The list leaves out further states, from +49 up.", "This order ends lower than in the list, after a relaxation that strains the crystal by up to 11.0%.", "A start with parallel spins that is relaxed from this order's structure ends 6.5 meV per Mn or Fe atom above it. So the larger difference holds a change of structure, and isn't only a coupling of the spins."]}}